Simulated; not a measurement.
{"formula": "FeNiRh2", "space_group": "P4/mmm", "property": "Bader charges", "method": {"name": "r²SCAN, with Bader's analysis of the density", "program": "our DFT code", "known_error": "In our tests on over 100 crystals, our DFT code's and VASP's mean charges of an element differed by 0.01 e in the median, and by about 0.3 e at most, in perchlorates, where our DFT code's match a calculation with all the electrons."}, "notes": ["A Bader charge is not an oxidation state: in a salt it's usually smaller, and in an alloy it also counts how the atoms share the space.", "Our own script averages the atoms' charges, and gives any maximum of the density on a bond between two like atoms of a non-metal or metalloid to those atoms.", "Electrons between the atoms, as in an electride, count as an atom's unless the density has a maximum there.", "The remaining notes are on the crystal's structure and ground state.", "r²SCAN puts the magnetic metals Cr, Fe and Co too low in energy beside many of their compounds, so one that has been made can seem unstable, most of all where that element is among its competing phases.", "r²SCAN can give a metal moments that are too large, or that the real one lacks, and can choose the wrong order."], "caution": "The crystal's structure or ground state is in some doubt; see the notes after the results.", "structure": {"cell": {"a": 3.776, "c": 3.585}, "sites": [["Fe", "1a", 0, 0, 0], ["Ni", "1c", 0.5, 0.5, 0], ["Rh", "2e", 0, 0.5, 0.5]], "relaxed_in": "r²SCAN", "starting_structure": "a calculated one from the Alexandria database"}, "values": {"mean_charges_e": {"Fe": 0.71, "Ni": 0.08, "Rh": -0.39}, "mean_basin_volumes_Å3": {"Fe": 10.0, "Ni": 10.9, "Rh": 15.1}}, "ground_state": {"method": "r²SCAN", "program": "our DFT code", "energy_above_hull_meV_per_atom": 36, "magnetic_order": "ferromagnetic"}, "notes_on_the_results": {"notes": ["The remaining notes are on the crystal's structure and ground state.", "The ground state leaves out spin–orbit coupling, which is strong on Rh, and can change or remove the moments, and with them the order and any gap."]}, "run_times": {"this_property": ["Our DFT code, r²SCAN single point with Bader charges (4 atoms, 4,056 k-points, spin-polarised): 74 s on 4 vCPUs (AMD EPYC)."]}}